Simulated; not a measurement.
{"formula": "LaInOSe2", "space_group": "P4/nmm", "property": "dielectric response", "method": {"name": "r²SCAN perturbation theory, at 0 K", "program": "dft", "known_error": "In our tests against measurements, in r²SCAN, electronic permittivities of main-group and closed-shell compounds were typically 4% too high (65 crystals)."}, "notes": ["In our tests on crystals that have gaps under 1.5 eV and no Pb or Bi, the electronic permittivity was up to 40% off.", "The indices and the reflectance, at normal incidence, hold well below the gap and above the vibrations, and the polarisability is by Clausius and Mossotti's relation. A single permittivity is a mean over directions, and the single index and the reflectance follow from the mean electronic permittivity. The principal indices are listed lowest first, and the birefringence is their spread.", "Tensors have x along a and y in the plane of a and b, and a Born tensor is that of the atom at its site's listed position, with a row for each direction of the field. An element's sites are numbered in the structure's order.", "The listed frequencies are harmonic, at Γ and transverse, with each degenerate set given once, and a negative one is imaginary. Stability away from Γ wasn't calculated.", "The remaining notes are on the crystal's structure and ground state.", "The gap in r²SCAN is typically 20 to 30% too narrow, by our tests."], "caution": "Some of these results are doubtful; see the notes after them.", "structure": {"origin_choice": 2, "cell": {"a": 4.134, "c": 13.49}, "sites": [["La", "2c", 0.25, 0.25, 0.0901], ["In", "2c", 0.25, 0.25, 0.6085], ["O", "2a", 0.75, 0.25, 0], ["Se", "2c", 0.25, 0.25, 0.4129], ["Se", "2c", 0.25, 0.25, 0.7944]], "relaxed_in": "r²SCAN", "starting_structure": "a calculated one, made by putting other elements into a structure from the Materials Project or the Crystallography Open Database and relaxing it with the learned potential PET-OMat"}, "values": {"static_permittivity": null, "electronic_permittivity": 7.6, "ionic_permittivity": null, "refractive_index": 2.76, "principal_refractive_indices": [2.721, 2.774, 2.774], "birefringence": 0.053, "reflectance_below_the_gap": 0.219, "electronic_polarisability_Å3_per_formula_unit": 18.9, "static_permittivity_tensor": null, "electronic_permittivity_tensor": [[7.69, 0, 0], [0, 7.69, 0], [0, 0, 7.4]], "born_charges_e": [{"site": "La", "mean": 4.7, "tensor": [[4.55, 0, 0], [0, 4.55, 0], [0, 0, 5.02]]}, {"site": "In", "mean": 3.7, "tensor": [[4.32, 0, 0], [0, 4.32, 0], [0, 0, 2.47]]}, {"site": "O", "mean": -3.41, "tensor": [[-3.17, 0, 0], [0, -3.17, 0], [0, 0, -3.89]]}, {"site": "Se1", "mean": -2.86, "tensor": [[-3.6, 0, 0], [0, -3.6, 0], [0, 0, -1.37]]}, {"site": "Se2", "mean": -2.14, "tensor": [[-2.1, 0, 0], [0, -2.1, 0], [0, 0, -2.23]]}], "infrared_active_frequencies_cm-1": [-45, 48, 79, 105, 184, 240, 282, 460], "permittivity_that_each_adds": null, "other_optical_frequencies_cm-1": [-33, 77, 101, 127, 136, 169, 187, 264, 302, 412], "highest_polar_longitudinal_frequency_cm-1": 520}, "ground_state": {"method": "r²SCAN", "program": "dft", "energy_above_hull_meV_per_atom": 0, "magnetic_order": "none"}, "notes_on_the_results": {"notes": ["The least direct gap is only 1.21 eV in r²SCAN, whose gaps are usually too narrow, so the electronic permittivity and the figures that grow with it may be too large. In our tests r²SCAN's ε∞ was 7% above measurement in GaAs, but 29% in Cu₂O, whose band edge has d states.", "The static permittivity is too unsure to count as a result. A vibration at Γ is imaginary, at 45i cm⁻¹, so in r²SCAN the crystal would distort, unless zero-point motion or heat holds it. The ions' response holds only at a minimum. Moving the atoms along the vibration at 45i cm⁻¹ would lower the space group to Aem2 or Pmn2_1, or further, depending on how its components are combined. From the electrons and the real vibrations alone, the static permittivity would be 29.6 in the plane of a and b and 13.4 along c, with a mean of 24.2. That leaves out a polar vibration that came out imaginary or at zero, so a real crystal's value may be far higher for a field along that vibration's dipole.", "The lowest optical vibration's kinetic energy is 70% In and 25% Se, and the highest one's 89% O.", "By site, the lowest vibration's kinetic energy is 70% In and 16% Se1.", "The structure's symmetry forbids piezoelectricity."]}, "run_times": {"this_property": ["r²SCAN DFPT Γ-point phonons, permittivity and Born charges with their ground state (10 atoms, 128 k-points, further k-points of its own for the field's response): 38 s on 16 vCPUs (AMD EPYC)."]}}